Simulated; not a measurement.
{"formula": "Mg2TeSe", "space_group": "R3m", "property": "lattice thermal conductivity", "of": {"temperature_K": 300}, "method": {"name": "the phonons' Boltzmann equation with three-phonon, four-phonon and isotope scattering, and wave-like tunnelling between branches, on forces from r²SCAN+rVV10", "program": "The DFT code, phono3py 4.13 and FourPhonon 1.3, with our own scripts for the force constants", "known_error": "In our test of r²SCAN near 300 K on 44 crystals that are bonded in three dimensions, it lay typically 13% above single crystals' measured values and 50% above polycrystals', and one in ten was off by a factor of 2."}, "notes": ["Te and Se are ordered here on sites with like surroundings, over which a real sample may mix them at random. The conductivity is the ordered model's. Scattering by disorder is left out, so the disordered alloy's may be several times lower, above all where it mixes unlike masses.", "The conductivity is a mean over directions, for the perfect lattice as it is at 0 K, whether or not that survives to this temperature.", "The force constants were fitted to the forces in 150 randomly displaced supercells, with Born charges found by perturbation theory with r²SCAN.", "The strongest bonds set the cubic forces' share, which says little of a loosely held atom.", "The carriers' medians are weighted by the heat that each mode carries, and that of the free path needn't be the product of the other two. These medians follow whichever modes still carry the heat, so more scattering can raise them.", "Branches are counted from the lowest at each wavevector.", "The phonons' mesh has 3,249 wavevectors, and a listed mode's share of the heat is that of all its equivalent wavevectors together. The modes nearest Γ also stand for the longer waves that the mesh misses, so their shares, and those of the lowest frequencies, depend on the mesh. The four-phonon rates are sampled at random, so the lifetime and share of a mode that is scattered mostly that way can be far off.", "Tunnelling between branches is in the conductivity, and is left out of the shares of the heat and of the medians.", "The grains' walls are taken to scatter every phonon. The values by axis within one grain include tunnelling.", "An element's sites are numbered in the order in which the structure lists them.", "Wavevectors q are in the reciprocal axes of the conventional cell.", "The values leave out spin–orbit coupling.", "The remaining notes are on the crystal's structure and ground state.", "The gap in r²SCAN+rVV10 is typically 20 to 30% too narrow, by our tests.", "With spin–orbit coupling a gap in r²SCAN+rVV10 is usually too narrow, so it needn't be nearer the real one than the gap without."], "caution": "The crystal's structure or ground state is in some doubt; see the notes after the results.", "structure": {"cell": {"a": 4.368, "c": 21.47}, "sites": [["Mg", "3a", 0, 0, 0], ["Mg", "3a", 0, 0, 0.4874], ["Te", "3a", 0, 0, 0.617], ["Se", "3a", 0, 0, 0.1196]], "relaxed_in": "r²SCAN+rVV10", "starting_structure": "a calculated one from the Materials Project"}, "values": {"conductivity_W_per_m_K": 12, "conductivity_by_axis_W_per_m_K": {"a": 13, "b": 13, "c": 10}, "isotopically_pure_conductivity_W_per_m_K": 13, "conductivity_in_100_nm_grains_W_per_m_K": 6.2, "conductivity_by_axis_within_one_100_nm_grain_W_per_m_K": {"a": 7.0, "b": 7.0, "c": 4.7}, "frequency_below_which_heat_is_carried_in_100_nm_grains_cm-1": {"50%": 58, "90%": 100}, "percent_of_heat_by_the_lowest_three_branches_in_100_nm_grains": 64, "lattice_thermal_diffusivity_mm2_per_s": 9.4, "isochoric_heat_capacity_MJ_per_m3_K": 1.3, "heat_carriers": {"median_free_path_nm": 84, "median_speed_km_per_s": 2.1, "median_lifetime_ps": 42, "percent_of_heat_capacity_that_carries_half_the_heat": 2.6}, "frequency_below_which_heat_is_carried_cm-1": {"50%": 43, "90%": 85}, "percent_of_heat_by_frequency_cm-1": {"0 to 20": 12, "20 to 40": 34, "40 to 60": 23, "60 to 80": 17, "80 to 100": 8, "100 to 120": 3, "over 120": 3}, "percent_of_heat_by_branch": {"1": 23, "2": 32, "3": 21, "4": 12, "5": 10, "6": 1, "7 to 12": 1}, "modes_that_carry_the_most_heat": [{"branch": 3, "at": "q = (1/19, 0, 0)", "equivalent_wavevectors": 6, "frequency_cm-1": 20, "speed_km_per_s": 4.5, "lifetime_ps": 160, "percent_of_heat": 2.9}, {"branch": 2, "at": "q = (1/19, 0, 0)", "equivalent_wavevectors": 6, "frequency_cm-1": 10, "speed_km_per_s": 2.2, "lifetime_ps": 540, "percent_of_heat": 2.5}, {"branch": 3, "at": "q = (0, 1/19, 1/3)", "equivalent_wavevectors": 6, "frequency_cm-1": 30, "speed_km_per_s": 4.1, "lifetime_ps": 150, "percent_of_heat": 2.3}, {"branch": 3, "at": "q = (1/19, 0, 1/3)", "equivalent_wavevectors": 6, "frequency_cm-1": 28, "speed_km_per_s": 4.0, "lifetime_ps": 130, "percent_of_heat": 1.9}, {"branch": 1, "at": "q = (1/19, 0, 0)", "equivalent_wavevectors": 6, "frequency_cm-1": 9, "speed_km_per_s": 2.2, "lifetime_ps": 410, "percent_of_heat": 1.8}, {"branch": 3, "at": "q = (1/19, 1/19, 1/3)", "equivalent_wavevectors": 12, "frequency_cm-1": 39, "speed_km_per_s": 3.9, "lifetime_ps": 74, "percent_of_heat": 1.6}, {"branch": 2, "at": "q = (1/19, 0, 1/3)", "equivalent_wavevectors": 6, "frequency_cm-1": 16, "speed_km_per_s": 2.3, "lifetime_ps": 310, "percent_of_heat": 1.4}, {"branch": 1, "at": "q = (1/19, 0, 1/3)", "equivalent_wavevectors": 6, "frequency_cm-1": 15, "speed_km_per_s": 2.2, "lifetime_ps": 300, "percent_of_heat": 1.3}], "heat_capacity_weighted_anharmonic_linewidth_percent_of_frequency": 0.85, "cubic_forces_at_classical_thermal_displacements_percent_of_harmonic": 22, "four_phonon_percent_of_heat_carrying_phonons_scattering": 16, "tunnelling_percent_of_conductivity": 1}, "ground_state": {"method": "r²SCAN+rVV10", "program": "dft", "energy_above_hull_meV_per_atom": 38, "magnetic_order": "none"}, "notes_on_the_results": {"notes": ["The conductivity would be 21% higher without four-phonon scattering, and 3% lower in the relaxation-time approximation.", "Our own correction for the longest sound waves, which phono3py's mesh samples poorly, gives 8% of the conductivity.", "By the fitted force constants, the lowest optical mode at Γ is 48 cm⁻¹, moving the atoms mostly perpendicular to c, with 45% of its kinetic energy on Se, 35% on Te and 20% on Mg (15% on Mg2); and the lowest mode of the waves that double the cell, at q = (0, 0, 3/2), is 32 cm⁻¹, moving the atoms mostly perpendicular to c, with 72% of its kinetic energy on Te, 17% on Mg (14% on Mg1) and 11% on Se. Under 40 cm⁻¹ the fit can be off by tens of cm⁻¹, and can hide a weak instability. A mode can be low because its atoms are heavy, so these shares needn't show which atom is held most loosely.", "A separate calculation of its harmonic spectrum, by frozen waves, found no imaginary mode at its own wavevectors.", "The remaining notes are on the crystal's structure and ground state.", "Another structure of this formula, one from Alexandria in space group I-42d, lies 16 meV per atom below the crystal."]}, "run_times": {"this_property": ["Drawing of randomly displaced supercells: 1 s on 4 vCPUs (Intel Xeon).", "r²SCAN+rVV10 single point, 154 runs: from 7 s (16 atoms, 2×2×2 k-mesh) to 74 s (32 atoms, 18 k-points) on 4 vCPUs, summing to 61 min.", "r²SCAN DFPT permittivity and Born charges with their ground state (4 atoms, 108 k-points, further k-points of its own for the field's response): 17 s on 4 vCPUs (AMD EPYC 9R45).", "phono3py and FourPhonon, phonon Boltzmann transport with three-phonon scattering and randomly sampled four-phonon processes, after a fit of force constants to given forces (4 atoms, 3,249 three-phonon q-points): 2.8 min on 16 vCPUs (Intel Xeon).", "Together these used 4.8 vCPU-hours."]}}